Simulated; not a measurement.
{"material": "Si₀.₉₃₇₅Ge₀.₀₃₁₂₅Sn₀.₀₃₁₂₅/Si₀.₇₅Ge₀.₂₅ on Ge(001)", "family": "junctions of silicon, germanium and tin", "design": {"substrate": "Ge", "face": "001", "first": "Si0.9375Ge0.03125Sn0.03125", "second": "Si0.75Ge0.25"}, "junction": "Si₀.₉₃₇₅Ge₀.₀₃₁₂₅Sn₀.₀₃₁₂₅/Si₀.₇₅Ge₀.₂₅ on Ge(001)", "substrate": "Ge", "face": "001", "method": "VASP. Each layer is strained to the substrate's lattice and relaxed in r²SCAN+rVV10. Its band edges are HSE06's, plus the shift that spin–orbit coupling gives the valence edge in r²SCAN. A superlattice of the two, relaxed in r²SCAN, lines them up. An alloy's conduction edge is the centre of its lowest unfolded valley. Its valence edge comes from the centre of its cell's three top levels, split again by the standard three-band formula, with its parents' calculated splitting under this strain and the cell's own strength of spin–orbit coupling.", "check_against_measurements": {"summary": "Against 19 measured junctions on (001), the barrier for holes missed by 0.10 eV on average, which passed narrowly. Most were measured by only one laboratory each, 17 have pure silicon as one side, and only three differ in tin, by up to 10%. The four barriers for electrons all join silicon to alloys with at most 35% germanium, so those in germanium-rich or tin alloys are unchecked, as are junctions of germanium with its tin alloys, the (110) face and the gaps.", "properties": {"barrier for holes": {"bar": "met", "least_change_taken_as_resolved": "0.2 eV"}, "barrier for electrons": {"bar": "missed, with only four measured junctions against the six needed, though those were 0.05 eV off on average", "least_change_taken_as_resolved": "0.2 eV"}}}, "limits": "The atoms are at rest and the interfaces abrupt. Each layer is taken as coherent and uniform, whether or not it could be grown so. This method's gaps are mostly too small, by up to about 0.3 eV in cubic III–V compounds, 0.5 in cubic II–VI ones and 0.9 in ZnO, so it can close a narrow gap that is really open. Against the centre of the top levels in cells of 256 atoms, in r²SCAN without spin–orbit coupling, an alloy's valence edge was mostly within 0.04 eV, but up to 0.12 too low in alloys of very unlike anions, whose highest, partly localised level lay up to 0.18 above it. The small cell also mixes the valleys, so the conduction edge can lie 0.3 eV above the cell's lowest level, and is then uncertain by about 0.1.", "definition": "A barrier is the step in energy that a carrier meets in passing from the first layer into the second, as the mean of the superlattice's two interfaces. For electrons it is the second layer's conduction edge less the first's, and for holes the first layer's valence edge less the second's.", "barriers_eV": {"HSE06": {"electrons": 0.096, "holes": -0.067}, "HSE06 with spin–orbit coupling": {"electrons": 0.096, "holes": -0.07}}, "alignment_as_calculated": "of type II, with electrons in the first layer and holes in the second, whose edges lie 0.44 eV apart, though its smaller barrier is near enough to zero for the method's error to change the type", "first_layer": {"material": "Si0.9375Ge0.03125Sn0.03125", "cell": "one special quasirandom structure of 32 atoms", "unstrained_a_by_Vegards_law_A": 5.473, "mean_strain_in_plane_percent": 3.23, "strain_along_growth_axis_percent": -2.49, "mean_tensile_stress_in_plane_GPa": 5.3, "mean_bond_lengths_A": {"Si–Ge": 2.426, "Si–Si": 2.391, "Si–Sn": 2.548}, "band_gap_eV": {"HSE06": 0.514, "HSE06 with spin–orbit coupling": 0.511}, "HSE06_valleys_above_conduction_edge_eV": {"Δ": [0.54, 0.53, 0.0], "X": [0.65, 0.64, 0.18], "L": [1.01, 1.0, 1.0, 1.0], "Γ": [2.23]}, "splitting_of_top_two_valence_bands_from_its_parents_under_this_strain_eV": 0.382, "small_cells_own_highest_level_above_the_valence_edge_eV": -0.03, "structure_before_relaxing": {"cell_A": [[7.99, 0.0, 0.0], [0.0, 7.99, 0.0], [0.0, 0.0, 10.623]], "symbols": ["Si", "Si", "Si", "Si", "Si", "Si", "Si", "Si", "Si", "Si", "Si", "Si", "Si", "Si", "Si", "Si", "Si", "Si", "Si", "Si", "Si", "Ge", "Si", "Si", "Si", "Si", "Si", "Si", "Si", "Si", "Si", "Sn"], "positions_A": [[0.0, 0.0, 0.664], [1.998, 0.0, 1.992], [1.998, 1.998, 3.32], [0.0, 1.998, 4.648], [0.0, 0.0, 5.976], [1.998, 0.0, 7.304], [1.998, 1.998, 8.631], [0.0, 1.998, 9.959], [0.0, 3.995, 0.664], [1.998, 3.995, 1.992], [1.998, 5.993, 3.32], [0.0, 5.993, 4.648], [0.0, 3.995, 5.976], [1.998, 3.995, 7.304], [1.998, 5.993, 8.631], [0.0, 5.993, 9.959], [3.995, 0.0, 0.664], [5.993, 0.0, 1.992], [5.993, 1.998, 3.32], [3.995, 1.998, 4.648], [3.995, 0.0, 5.976], [5.993, 0.0, 7.304], [5.993, 1.998, 8.631], [3.995, 1.998, 9.959], [3.995, 3.995, 0.664], [5.993, 3.995, 1.992], [5.993, 5.993, 3.32], [3.995, 5.993, 4.648], [3.995, 3.995, 5.976], [5.993, 3.995, 7.304], [5.993, 5.993, 8.631], [3.995, 5.993, 9.959]]}, "structure_after_relaxing": {"cell_A": [[7.99, 0.0, 0.0], [0.0, 7.99, 0.0], [0.0, 0.0, 10.673]], "symbols": ["Si", "Si", "Si", "Si", "Si", "Si", "Si", "Si", "Si", "Si", "Si", "Si", "Si", "Si", "Si", "Si", "Si", "Si", "Si", "Si", "Si", "Ge", "Si", "Si", "Si", "Si", "Si", "Si", "Si", "Si", "Si", "Sn"], "positions_A": [[-0.0, 0.004, 0.667], [1.983, 0.021, 2.027], [1.978, 2.001, 3.358], [0.003, 2.0, 4.664], [0.025, 0.018, 5.956], [1.978, 0.015, 7.309], [1.993, 1.999, 8.671], [0.003, 2.002, 10.012], [0.004, 3.991, 0.673], [1.983, 3.975, 2.029], [2.0, 5.99, 3.329], [0.004, 5.989, 4.659], [0.001, 3.975, 5.975], [1.977, 3.981, 7.31], [1.881, 5.993, 8.578], [0.004, 5.988, 10.008], [3.995, 0.116, 0.759], [6.007, 0.02, 2.028], [6.012, 1.997, 3.363], [3.991, 2.0, 4.669], [3.971, -0.002, 5.985], [6.014, 0.016, 7.312], [5.997, 2.023, 8.693], [3.992, 2.002, 10.015], [3.992, 3.879, 0.766], [6.008, 3.975, 2.03], [5.991, 5.994, 3.335], [3.991, 5.99, 4.665], [3.994, 3.997, 6.004], [6.014, 3.979, 7.311], [6.108, 5.966, 8.6], [3.991, 5.989, 10.011]]}}, "second_layer": {"material": "Si0.75Ge0.25", "cell": "one special quasirandom structure of 32 atoms", "unstrained_a_by_Vegards_law_A": 5.486, "mean_strain_in_plane_percent": 2.99, "strain_along_growth_axis_percent": -2.48, "mean_tensile_stress_in_plane_GPa": 4.9, "mean_bond_lengths_A": {"Ge–Ge": 2.461, "Si–Ge": 2.42, "Si–Si": 2.387}, "band_gap_eV": {"HSE06": 0.543, "HSE06 with spin–orbit coupling": 0.537}, "HSE06_valleys_above_conduction_edge_eV": {"Δ": [0.5, 0.51, 0.0], "X": [0.58, 0.61, 0.18], "L": [0.82, 0.83, 0.82, 0.83], "Γ": [2.11]}, "splitting_of_top_two_valence_bands_from_its_parents_under_this_strain_eV": 0.35, "small_cells_own_highest_level_above_the_valence_edge_eV": -0.003, "structure_before_relaxing": {"cell_A": [[7.99, 0.0, 0.0], [0.0, 7.99, 0.0], [0.0, 0.0, 10.672]], "symbols": ["Si", "Si", "Si", "Ge", "Ge", "Si", "Si", "Si", "Si", "Si", "Si", "Si", "Ge", "Si", "Ge", "Si", "Si", "Si", "Si", "Si", "Ge", "Si", "Si", "Si", "Si", "Ge", "Ge", "Si", "Si", "Ge", "Si", "Si"], "positions_A": [[0.0, 0.0, 0.667], [1.998, 0.0, 2.001], [1.998, 1.998, 3.335], [0.0, 1.998, 4.669], [0.0, 0.0, 6.003], [1.998, 0.0, 7.337], [1.998, 1.998, 8.671], [0.0, 1.998, 10.005], [0.0, 3.995, 0.667], [1.998, 3.995, 2.001], [1.998, 5.993, 3.335], [0.0, 5.993, 4.669], [0.0, 3.995, 6.003], [1.998, 3.995, 7.337], [1.998, 5.993, 8.671], [0.0, 5.993, 10.005], [3.995, 0.0, 0.667], [5.993, 0.0, 2.001], [5.993, 1.998, 3.335], [3.995, 1.998, 4.669], [3.995, 0.0, 6.003], [5.993, 0.0, 7.337], [5.993, 1.998, 8.671], [3.995, 1.998, 10.005], [3.995, 3.995, 0.667], [5.993, 3.995, 2.001], [5.993, 5.993, 3.335], [3.995, 5.993, 4.669], [3.995, 3.995, 6.003], [5.993, 3.995, 7.337], [5.993, 5.993, 8.671], [3.995, 5.993, 10.005]]}, "structure_after_relaxing": {"cell_A": [[7.99, 0.0, 0.0], [0.0, 7.99, 0.0], [0.0, 0.0, 10.7]], "symbols": ["Si", "Si", "Si", "Ge", "Ge", "Si", "Si", "Si", "Si", "Si", "Si", "Si", "Ge", "Si", "Ge", "Si", "Si", "Si", "Si", "Si", "Ge", "Si", "Si", "Si", "Si", "Ge", "Ge", "Si", "Si", "Ge", "Si", "Si"], "positions_A": [[0.003, 0.008, 0.675], [2.005, -0.002, 1.995], [2.026, 1.997, 3.3], [0.003, 1.989, 4.633], [0.005, -0.02, 6.048], [2.002, 0.025, 7.387], [2.002, 1.996, 8.703], [0.01, 1.995, 10.03], [0.024, 3.989, 0.647], [2.001, 3.998, 1.987], [2.001, 5.994, 3.323], [0.032, 6.0, 4.662], [0.027, 4.014, 6.017], [2.026, 3.97, 7.365], [2.007, 5.994, 8.71], [-0.017, 5.996, 10.058], [3.992, 0.004, 0.67], [5.984, 0.025, 1.983], [5.963, 1.977, 3.327], [3.99, 2.015, 4.654], [3.99, 0.006, 6.025], [5.988, -0.003, 7.404], [5.99, 1.977, 8.728], [3.986, 1.99, 10.035], [3.971, 3.993, 0.643], [5.989, 3.968, 1.974], [5.988, 6.014, 3.351], [3.962, 5.975, 4.682], [3.969, 3.989, 5.997], [5.963, 3.999, 7.382], [5.986, 6.015, 8.737], [4.014, 6.0, 10.063]]}}, "superlattice_before_relaxing": {"cell_A": [[7.99, 0.0, 0.0], [0.0, 7.99, 0.0], [0.0, 0.0, 32.059]], "symbols": ["Si", "Si", "Si", "Si", "Si", "Si", "Si", "Si", "Si", "Si", "Si", "Si", "Si", "Si", "Si", "Si", "Si", "Si", "Si", "Si", "Si", "Ge", "Si", "Si", "Si", "Si", "Si", "Si", "Si", "Si", "Si", "Sn", "Si", "Si", "Si", "Si", "Si", "Si", "Si", "Si", "Si", "Si", "Si", "Si", "Si", "Si", "Si", "Si", "Si", "Si", "Si", "Ge", "Ge", "Si", "Si", "Si", "Si", "Si", "Si", "Si", "Ge", "Si", "Ge", "Si", "Si", "Si", "Si", "Si", "Ge", "Si", "Si", "Si", "Si", "Ge", "Ge", "Si", "Si", "Ge", "Si", "Si", "Si", "Si", "Si", "Ge", "Si", "Si", "Si", "Si", "Si", "Si", "Si", "Si", "Si", "Ge", "Ge", "Si"], "positions_A": [[7.99, 0.004, 0.667], [1.983, 0.021, 2.027], [1.978, 2.001, 3.358], [0.003, 2.0, 4.664], [0.025, 0.018, 5.956], [1.978, 0.015, 7.309], [1.993, 1.999, 8.671], [0.003, 2.002, 10.012], [0.004, 3.991, 0.673], [1.983, 3.975, 2.029], [2.0, 5.99, 3.329], [0.004, 5.989, 4.659], [0.001, 3.975, 5.975], [1.977, 3.981, 7.31], [1.881, 5.993, 8.578], [0.004, 5.988, 10.008], [3.995, 0.116, 0.759], [6.007, 0.02, 2.028], [6.012, 1.997, 3.363], [3.991, 2.0, 4.669], [3.971, 7.988, 5.985], [6.014, 0.016, 7.312], [5.997, 2.023, 8.693], [3.992, 2.002, 10.015], [3.992, 3.879, 0.766], [6.008, 3.975, 2.03], [5.991, 5.994, 3.335], [3.991, 5.99, 4.665], [3.994, 3.997, 6.004], [6.014, 3.979, 7.311], [6.108, 5.966, 8.6], [3.991, 5.989, 10.011], [7.99, 0.004, 11.34], [1.983, 0.021, 12.7], [1.978, 2.001, 14.031], [0.003, 2.0, 15.337], [0.004, 3.991, 11.346], [1.983, 3.975, 12.702], [2.0, 5.99, 14.003], [0.004, 5.989, 15.332], [3.995, 0.116, 11.432], [6.007, 0.02, 12.701], [6.012, 1.997, 14.037], [3.991, 2.0, 15.342], [3.992, 3.879, 11.439], [6.008, 3.975, 12.703], [5.991, 5.994, 14.008], [3.991, 5.99, 15.338], [0.003, 0.008, 16.685], [2.005, 7.988, 18.005], [2.026, 1.997, 19.31], [0.003, 1.989, 20.643], [0.005, 7.97, 22.057], [2.002, 0.025, 23.397], [2.002, 1.996, 24.713], [0.01, 1.995, 26.04], [0.024, 3.989, 16.657], [2.001, 3.998, 17.997], [2.001, 5.994, 19.333], [0.032, 6.0, 20.672], [0.027, 4.014, 22.027], [2.026, 3.97, 23.375], [2.007, 5.994, 24.72], [7.973, 5.996, 26.067], [3.992, 0.004, 16.68], [5.984, 0.025, 17.993], [5.963, 1.977, 19.337], [3.99, 2.015, 20.664], [3.99, 0.006, 22.035], [5.988, 7.987, 23.414], [5.99, 1.977, 24.738], [3.986, 1.99, 26.045], [3.971, 3.993, 16.652], [5.989, 3.968, 17.984], [5.988, 6.014, 19.36], [3.962, 5.975, 20.692], [3.969, 3.989, 22.007], [5.963, 3.999, 23.391], [5.986, 6.015, 24.747], [4.014, 6.0, 26.073], [0.003, 0.008, 27.384], [2.005, 7.988, 28.705], [2.026, 1.997, 30.009], [0.003, 1.989, 31.343], [0.024, 3.989, 27.357], [2.001, 3.998, 28.697], [2.001, 5.994, 30.032], [0.032, 6.0, 31.372], [3.992, 0.004, 27.379], [5.984, 0.025, 28.693], [5.963, 1.977, 30.036], [3.99, 2.015, 31.364], [3.971, 3.993, 27.352], [5.989, 3.968, 28.683], [5.988, 6.014, 30.06], [3.962, 5.975, 31.392]]}, "superlattice_after_relaxing": {"cell_A": [[7.99, 0.0, 0.0], [0.0, 7.99, 0.0], [0.0, 0.0, 32.059]], "symbols": ["Si", "Si", "Si", "Si", "Si", "Si", "Si", "Si", "Si", "Si", "Si", "Si", "Si", "Si", "Si", "Si", "Si", "Si", "Si", "Si", "Si", "Ge", "Si", "Si", "Si", "Si", "Si", "Si", "Si", "Si", "Si", "Sn", "Si", "Si", "Si", "Si", "Si", "Si", "Si", "Si", "Si", "Si", "Si", "Si", "Si", "Si", "Si", "Si", "Si", "Si", "Si", "Ge", "Ge", "Si", "Si", "Si", "Si", "Si", "Si", "Si", "Ge", "Si", "Ge", "Si", "Si", "Si", "Si", "Si", "Ge", "Si", "Si", "Si", "Si", "Ge", "Ge", "Si", "Si", "Ge", "Si", "Si", "Si", "Si", "Si", "Ge", "Si", "Si", "Si", "Si", "Si", "Si", "Si", "Si", "Si", "Ge", "Ge", "Si"], "positions_A": [[8.002, -0.025, 0.709], [2.008, -0.005, 2.019], [2.009, 2.005, 3.313], [0.002, 2.002, 4.597], [0.025, 0.029, 5.923], [1.973, 0.022, 7.291], [1.992, 1.999, 8.663], [0.003, 2.003, 10.001], [0.003, 4.018, 0.696], [2.008, 3.999, 1.997], [2.006, 5.984, 3.335], [0.004, 5.987, 4.649], [-0.0, 3.964, 5.946], [1.973, 3.974, 7.293], [1.878, 5.993, 8.559], [0.003, 5.987, 9.993], [3.984, -0.004, 0.675], [5.983, -0.01, 1.999], [5.981, 1.997, 3.307], [3.993, 2.002, 4.655], [3.97, 7.993, 5.975], [6.017, 0.023, 7.294], [5.998, 2.025, 8.685], [3.992, 2.004, 10.009], [3.993, 3.997, 0.662], [5.983, 4.004, 1.998], [5.984, 5.992, 3.337], [3.992, 5.987, 4.669], [3.996, 3.992, 5.998], [6.018, 3.973, 7.296], [6.112, 5.965, 8.581], [3.991, 5.987, 10.001], [7.987, 0.005, 11.323], [1.976, 0.023, 12.683], [1.965, 1.988, 14.033], [0.008, 1.991, 15.382], [0.005, 3.991, 11.337], [1.974, 3.973, 12.707], [1.993, 6.002, 13.991], [0.004, 6.0, 15.332], [3.998, 0.12, 11.427], [6.014, 0.025, 12.698], [6.024, 1.998, 14.048], [3.985, 1.993, 15.323], [3.99, 3.877, 11.443], [6.015, 3.972, 12.701], [5.996, 5.994, 13.998], [3.99, 5.998, 15.311], [0.002, -0.007, 16.689], [2.012, 7.982, 17.996], [2.03, 1.996, 19.301], [0.001, 1.988, 20.634], [0.004, 7.972, 22.064], [2.002, 0.027, 23.41], [2.002, 1.998, 24.73], [0.011, 1.997, 26.06], [0.03, 4.004, 16.657], [2.006, 4.005, 17.994], [2.008, 5.995, 19.336], [0.033, 6.001, 20.673], [0.027, 4.012, 22.03], [2.027, 3.968, 23.385], [2.007, 5.993, 24.737], [7.973, 5.995, 26.089], [3.991, -0.004, 16.648], [5.976, 0.013, 17.983], [5.958, 1.977, 19.319], [3.991, 2.015, 20.662], [3.991, 0.01, 22.046], [5.988, 7.988, 23.429], [5.99, 1.977, 24.758], [3.985, 1.991, 26.069], [3.963, 4.001, 16.625], [5.982, 3.981, 17.968], [5.981, 6.014, 19.366], [3.96, 5.975, 20.705], [3.969, 3.986, 22.015], [5.963, 3.998, 23.403], [5.985, 6.014, 24.766], [4.014, 6.0, 26.099], [0.006, 0.01, 27.403], [1.998, 7.989, 28.738], [2.021, 1.998, 30.049], [0.007, 1.992, 31.412], [0.024, 3.987, 27.385], [2.0, 3.997, 28.73], [1.996, 5.992, 30.067], [0.03, 5.996, 31.428], [3.99, 0.005, 27.411], [5.993, 0.029, 28.717], [5.97, 1.969, 30.078], [3.989, 1.991, 31.403], [3.972, 3.991, 27.382], [5.991, 3.965, 28.72], [5.996, 6.022, 30.087], [3.966, 5.997, 31.413]]}, "run_times": ["r²SCAN+rVV10 relaxation of a strained layer in VASP, 2 runs (32 atoms): 715 to 855 s each on 16 vCPUs (AMD EPYC).", "r²SCAN and HSE06 levels of a strained layer in VASP, 2 runs (32 atoms): 531 to 1,105 s each on 16 vCPUs (AMD EPYC).", "r²SCAN levels of a strained layer, without and with spin–orbit coupling, in VASP, 2 runs (32 atoms): 232 to 539 s each on 16 vCPUs (AMD EPYC, Intel Xeon).", "r²SCAN relaxation of the superlattice in VASP (96 atoms): 581 s on 60 vCPUs (AMD EPYC)."]}